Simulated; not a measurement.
{"formula": "SrHfO3", "space_group": "Pnma", "property": "relaxed structure and ground state", "method": {"name": "PBEsol", "program": "dft", "in_general": "The crystal is relaxed with density functional theory in a plane-wave PAW code, using PBEsol, a GGA functional, with spin. DFT starts from a learned potential's guess (PET-MAD or PET-OMat) where that lies near the starting structure, and from the starting structure too where the guess goes far. A few collinear magnetic orders are tried wherever a moment survives, and the relaxation keeps the starting symmetry unless such an order lowers it. All this is at 0 K, for perfectly ordered crystals, without zero-point energy, spin–orbit coupling, a Hubbard U or long-range dispersion forces."}, "structure": {"cell": {"a": 5.781, "b": 8.127, "c": 5.738}, "sites": [["Sr", "4c", 0.0296, 0.25, 0.4932], ["Hf", "4a", 0, 0, 0], ["O", "4c", 0.4825, 0.25, 0.5736], ["O", "8d", 0.2159, 0.5389, 0.7158]], "relaxed_in": "PBEsol", "starting_structure": "a calculated one from the Materials Project", "before_relaxation": {"space_group": "Pnma", "cell": {"a": 5.777, "b": 8.141, "c": 5.761}, "sites": [["Sr", "4c", 0.0244, 0.25, 0.4948], ["Hf", "4a", 0, 0, 0], ["O", "4c", 0.4866, 0.25, 0.5663], ["O", "8d", 0.2193, 0.5348, 0.7193]]}}, "values": {"volume_Å3_per_atom": 13.48, "density_g_per_cm3": 7.74, "formation_energy_eV_per_atom": -3.424, "band_gap_eV": 4.16, "least_direct_gap_eV": 4.16, "magnetic_order": "none"}, "notes_on_the_results": {"notes": ["Relaxed SrHfO₃: space group Pnma, 20 atoms in the primitive cell, 13.48 Å³ per atom, 7.74 g/cm³", "Neighbours: Sr has 10 O at 2.50 to 3.26 Å [2 more O at 3.40 Å]. Hf has 6 O at 2.08 Å [HfO₆ octahedron]. O1 has 2 Hf at 2.08 Å (156° apart) and 4 Sr (2 at 2.50 to 2.66 and 2 at 3.20 to 3.26 Å). O2 has 2 Hf at 2.08 Å (157° apart) and 3 Sr (1 at 2.53, 1 at 2.76 and 1 at 2.88 Å). The shortest Sr–Hf distance is 3.39 Å.", "Formation energy: −3.424 eV per atom, from fcc Sr (space group Fm-3m), hcp Hf (space group P6_3/mmc) and O₂ molecules.", "Magnetism: no moments survive from a start with parallel spins.", "Band gap (PBEsol): 4.16 eV, direct, at Γ."]}, "run_times": {"this_calculation": ["PBEsol single point, 2 runs (20 atoms): 11 s (36 k-points, spin-polarised) and 16 s (150 k-points) on 4 vCPUs (AMD EPYC).", "PBEsol relaxation (20 atoms, 36 k-points, 5 steps): 12 s on 4 vCPUs (AMD EPYC).", "PBEsol single point with band energies (20 atoms, 36 k-points, bands at 72 k-points): 12 s on 16 vCPUs (Intel Xeon).", "PBEsol single point with band energies (20 atoms, 36 k-points, bands at 4 k-points): 8 s on 4 vCPUs (AMD EPYC).", "Together these used 6.3 vCPU-minutes."]}}